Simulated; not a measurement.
{"formula": "PrAuSn", "space_group": "P6_3/mmc", "property": "surface energy and work function", "of": {"face": "(1 0 -1 0)", "termination": "half a plane of Pr, with AuSn at 1.36 Å beneath it as cut"}, "method": {"name": "r²SCAN on a slab", "program": "our DFT code", "known_error": "In our r²SCAN tests, work functions were 0.2 eV too low on average and up to 0.7 (37 faces of 16 crystals), and five elements' mean surface energies within 21% of measurement; compounds' are untested."}, "notes": ["The surface stress is rough: in our test on one face of a metal, it went from 0.8 to 1.9 N/m with the mesh and the thickness.", "The cut leaves half of one plane on each side, and a face that ends in a whole plane can have very different values.", "The cut breaks 15.6 Pr–Au (3.40 Å), 15.6 Pr–Sn (3.40 Å) and 5.2 Au–Sn (2.71 Å) bonds per nm², for the two new faces together.", "The slab is bare and stoichiometric. A learned potential (PET-OMat) chose its cut and starting positions, from which r²SCAN relaxed it, with its middle held. A reconstruction may have been missed, and no other thickness was tried.", "The values leave out spin–orbit coupling.", "The remaining notes are on the crystal's structure and ground state.", "A real form can lie above another if it is made at high pressure or temperature. DFT can also misrank two forms, as r²SCAN puts rutile above anatase, and hcp Co above bcc.", "Pr is calculated as trivalent, with its 4f electrons held in the core, so their moment and levels are left out. Its PAW file is pslibrary's, regenerated with an added f projector that was set by agreement with VASP.", "The ground state's values with spin–orbit coupling are our DFT code's without it, plus the changes that VASP finds in r²SCAN, since our DFT code can't add it with our PAW files that hold 4f electrons in the core."], "caution": "Some of these results are doubtful; see the notes after them.", "values": {"surface_energy_J_per_m2": null, "work_function_eV": 2.32, "tensile_surface_stress_averaged_over_directions_N_per_m": -0.3, "outer_atoms_move_out_from_slab_middle_A": {"Pr": -0.48}}, "structure": {"cell": {"a": 4.695, "c": 8.18}, "sites": [["Pr", "2a", 0, 0, 0], ["Au", "2c", "1/3", "2/3", 0.25], ["Sn", "2d", "1/3", "2/3", 0.75]], "relaxed_in": "r²SCAN", "starting_structure": "a calculated one from the Materials Project", "slab": {"atoms": 24, "thickness_A": 16.3, "surface_cell": {"a": 4.69, "b": 8.18, "gamma": 90.0}}}, "ground_state": {"method": "r²SCAN", "program": "our DFT code", "energy_above_hull_meV_per_atom": 53, "magnetic_order_without_4f_moments": "none"}, "notes_on_the_results": {"notes": ["Relaxed in a learned potential, the crystal would itself distort in this face's cell. That may have lowered the surface energy by up to 0.15 J/m², so it isn't given as a value. The slab's free planes may have distorted too, so its other values are less sure.", "The remaining notes are on the crystal's structure and ground state.", "The crystal lies 53 meV per atom above another structure of this formula, one built by analogy with a form of SmAuSn, in space group F-43m."]}, "run_times": {"this_property": ["The learned potential PET-OMat, first guess at the structure, which DFT may not use (6 atoms): 7 s on 4 vCPUs (Intel Xeon).", "The learned potential PET-OMat, screening and relaxations of candidate slabs, 3 runs (at most 112 atoms): from 37 s (1 face) to 5.1 min (13 faces) on 16 vCPUs (AMD EPYC), summing to 7.1 min.", "Our DFT code, r²SCAN relaxation in a fixed cell, 3 runs (cell with vacuum): from 34 s (24 atoms, 40 k-points, 6 steps) to 88 s (30 atoms, 32 k-points, 9 steps) on 16 vCPUs (AMD EPYC), summing to 2.6 min.", "Our DFT code, r²SCAN single point, 4 runs: from 18 s (12 atoms, 672 k-points) to 73 s (24 atoms, 84 k-points, cell with vacuum) on 16 vCPUs, summing to 3.1 min.", "Our DFT code, r²SCAN single point, 2 runs (6 atoms): 81 s (1,344 k-points) and 2.2 min (1,380 k-points) on 4 vCPUs (Intel Xeon).", "Together these used 3.7 vCPU-hours.", "These runs were for 3 cuts of its faces together."]}}